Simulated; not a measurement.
{"material": "amorphous Si₆₃N₃₇ at 2.482 g/cm³", "nominal_atomic_percent": {"N": 37.0, "Si": 63.0}, "how_its_cells_were_made": "Learned potentials (NEPs) cooled 6 melts of about 100 atoms (starting temperature 3300 to 3900 K) at 5.8 to 25 K/ps, at the stated density. Of several coolings of each, the amorphous one of lowest energy was annealed by the learned potential PET-MAD. The amorphous ones were 6 from NEP89. VASP, in r²SCAN+rVV10 without spin, then relaxed each glass's atoms at 0 K. Springs hindered gas molecules from forming while it was hot. The density is an input. So fast a quench leaves far more dangling bonds than a real film has, and the composition may really crystallise or unmix.", "cell": "Number 6 of 6. One cell's values scatter about the glass's.", "atoms_in_the_cell": {"N": 38, "Si": 64}, "structure": {"method": "A learned potential's quench, last relaxed in r²SCAN+rVV10 by our DFT code.", "cubic_cell_side_angstrom": 11.594, "positions_angstrom": {"N": [[3.63, 6.9, 6.23], [0.92, 4.22, 6.52], [3.42, 1.98, 2.11], [3.67, 0.19, 4.31], [11.44, 6.33, 2.11], [3.03, 9.47, 1.33], [9.5, 8.46, 1.59], [10.44, 11.49, 0.85], [10.51, 9.39, 10.56], [10.45, 6.22, 6.17], [1.68, 8.11, 10.6], [1.41, 0.03, 2.45], [1.1, 1.16, 11.26], [2.64, 6.68, 1.42], [1.23, 8.25, 6.45], [2.54, 3.67, 11.37], [9.25, 6.3, 3.81], [2.64, 2.07, 6.9], [11.15, 5.25, 8.73], [4.49, 6.43, 3.64], [1.75, 6.57, 4.14], [11.12, 8.23, 4.11], [1.79, 4.28, 2.41], [8.86, 2.33, 0.58], [3.62, 9.71, 6.67], [0.7, 8.87, 1.66], [11.19, 3.63, 11.15], [9.46, 4.34, 1.8], [4.5, 4.52, 1.52], [11.5, 2.27, 1.95], [11.18, 4.3, 4.01], [1.18, 2.96, 9.04], [3.4, 4.32, 5.22], [1.57, 2.27, 4.31], [2.39, 5.41, 9.05], [2.08, 9.46, 4.14], [6.51, 0.93, 5.2], [10.05, 11.37, 6.44]], "Si": [[10.39, 6.59, 7.88], [1.12, 2.85, 10.76], [1.81, 9.95, 2.48], [8.42, 3.72, 8.44], [10.98, 4.59, 5.72], [8.3, 7.2, 9.02], [1.72, 0.02, 10.0], [5.91, 7.3, 4.35], [8.02, 3.88, 0.83], [1.37, 1.53, 8.05], [4.82, 6.72, 10.2], [10.2, 4.49, 9.98], [9.11, 11.23, 4.99], [3.52, 10.09, 4.9], [5.76, 7.56, 0.63], [3.56, 4.5, 10.15], [0.67, 3.23, 3.21], [0.57, 9.36, 9.91], [4.85, 2.36, 9.53], [6.03, 7.72, 8.37], [1.08, 4.52, 8.27], [5.05, 4.11, 5.85], [2.13, 3.22, 5.7], [5.98, 0.65, 6.88], [8.5, 5.81, 10.95], [4.31, 6.23, 1.91], [7.95, 1.93, 4.83], [7.61, 6.13, 3.31], [1.12, 8.12, 4.73], [5.45, 0.27, 3.93], [6.75, 3.93, 4.03], [5.48, 9.51, 3.74], [4.94, 10.21, 7.77], [8.14, 7.26, 1.19], [8.21, 9.02, 5.65], [9.2, 0.8, 11.44], [4.15, 0.0, 9.83], [10.67, 1.2, 7.27], [7.75, 10.63, 11.16], [4.75, 9.49, 1.47], [3.23, 6.02, 4.8], [2.05, 8.17, 0.71], [10.29, 5.31, 2.91], [9.75, 9.82, 7.25], [4.35, 2.24, 7.27], [5.5, 11.25, 0.17], [1.48, 5.97, 2.51], [2.83, 8.15, 7.11], [2.52, 1.11, 3.36], [7.06, 1.83, 8.68], [10.99, 7.98, 2.37], [2.67, 7.19, 9.4], [9.77, 9.85, 0.51], [5.11, 1.4, 1.83], [9.84, 7.4, 5.0], [5.35, 6.51, 6.5], [9.42, 2.99, 6.44], [10.36, 3.13, 0.99], [5.93, 3.56, 1.9], [9.04, 9.42, 9.51], [3.05, 3.58, 1.44], [0.35, 0.73, 1.23], [0.06, 8.58, 7.72], [9.37, 1.51, 9.21]]}}, "density": {"method": "It's an input.", "g_per_cm3": 2.48}, "pressure": {"method": "The static pressure at that density, in r²SCAN+rVV10 by our DFT code.", "known_error": "It was within 1.5 GPa of VASP's in 19 films. It depends on the quench, and isn't a prediction of a deposited film's stress.", "gpa": -4.6}, "thermal_conductivity": {"method": "Calculated by the harmonic theory of Allen and Feldman, in r²SCAN+rVV10 without spin, by our plane-wave PAW DFT code. That relaxed the cell's atoms again at its volume, to 0.003 eV/Å, and found its force constants by perturbation theory, at 500 eV and the k-point (¼, ¼, ¼). They were interpolated to 4×4×4 wavevectors, with the long-ranged forces of the Born charges. A mode's diffusivity sums its couplings to the others by the heat flux, and we gave that sum's delta function a Gaussian's standard deviation of 1.4 meV, which is four spacings of the lower half of the modes. The modes have Bose–Einstein statistics, and the structure is frozen at every temperature. Anharmonicity, the long free paths of sound waves, any electrons' heat and a film's interfaces are left out.", "known_error": "It failed its check, and can read far too low. For 17 films of silicon nitride, silicon and carbon at room temperature, it gave a median 0.7 of the measured value, and 0.4 to 1.0 for eight in ten. It told them apart no better than one constant does. Hydrogenated silicon came out at a third of the measured value, and a bulk diamond-like carbon at under a tenth. Three carbon films read 0.8 to 1.5 at room temperature, and 0.4 to 0.9 at 100 K.", "cautions": ["Some of these results are doubtful; see the notes after them."], "at_300_k_w_per_m_k": 0.884, "along_x_y_and_z_at_300_k_w_per_m_k": [0.774, 0.961, 0.915], "by_temperature_w_per_m_k": {"100 K": 0.42, "150 K": 0.613, "200 K": 0.741, "250 K": 0.825, "300 K": 0.884, "400 K": 0.956, "500 K": 0.996, "600 K": 1.02}, "notes_on_the_results": {"cautions": ["In this cell, halving or doubling the Gaussian changes the value at 100 K by 17%."]}}, "dielectric_response": {"method": "Perturbation theory in r²SCAN+rVV10 by our DFT code, on a shifted 2×2×2 mesh, with the ions' part from the harmonic modes at Γ. One soft mode can dominate that part in a cell.", "known_error": "These weren't checked against measurements, and defect levels in a quenched cell's gap can inflate them. In 16 cells the electronic constant was a median 7% above that of a method in VASP, and the static one 11%.", "electronic_dielectric_constant": 8.63, "static_dielectric_constant": 11.8, "mean_born_charges_e": {"N": -3.02, "Si": 1.79}}, "run_times": ["r²SCAN+rVV10 relaxation, perturbation theory with a field and Allen–Feldman sums in our DFT code (102 atoms): 793 s on 16 vCPUs (AMD EPYC)."]}